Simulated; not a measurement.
{"formula": "RbSb", "space_group": "P2_12_12_1", "property": "an insulator's quasiparticle gap, as photoemission measures it", "method": {"name": "a repeat of G₀W₀, starting from the crystal as relaxed in r²SCAN+rVV10", "program": "VASP 6.6.1", "settings": {"start": "r²SCAN"}, "as_run": ["G₀W₀ was repeated only on a coarser k-mesh and with the smaller bases, with no estimate of the repeat's own error. The corrections for finer meshes and for the largest basis are our DFT code's in both results, and are unchecked."], "by_quantity": ["band gap, least direct gap: G₀W₀ from r²SCAN"], "the_first_calculation_in_general": "One step of many-body perturbation theory corrects a starting functional's band edges for screened exchange and correlation. Excitons, phonons and spin–orbit coupling, which usually lower absorption edges, are left out. Started from r²SCAN it averaged 0.1 eV above 24 simple solids' measured gaps, and started from HSE06 0.3, scattering by 0.2. From r²SCAN, shallow filled d levels left gaps too narrow, by 1.4 eV in CuCl and 0.5 in ZnO, probably partly because our basis is incomplete. Our DFT code calculates the quasiparticle levels. Our own scripts extrapolate them in plane waves and k-points, interpolate the corrections onto the crystal's denser bands, and for heavy atoms may estimate spin–orbit coupling from its effect in r²SCAN."}, "notes": ["VASP repeated G₀W₀ from r²SCAN on the ground state's structure, with its own PAW files, on 2 k-points. VASP also repeated the runs that extrapolate the basis, up to a cutoff of 165 eV in the screening, on a coarse mesh. The corrections for finer meshes and higher cutoffs are our DFT code's."], "caution": "Some of these results are doubtful; see the notes after them.", "values": {"band_gap_by_G₀W₀_from_r²SCAN_in_eV": 1.54, "least_direct_gap_by_G₀W₀_from_r²SCAN_in_eV": 1.54, "excess_of_the_least_direct_gap_over_the_band_gap_by_G₀W₀_from_r²SCAN_in_eV": 0}, "structure": {"cell": {"a": 7.188, "b": 7.288, "c": 12.781}, "sites": [["Rb", "4a", 0.0909, 0.101, 0.4177], ["Rb", "4a", 0.1756, 0.3388, 0.7844], ["Sb", "4a", 0.0891, 0.554, 0.533], ["Sb", "4a", 0.177, 0.1694, 0.1214]], "relaxed_in": "r²SCAN+rVV10", "starting_structure": "a measured one from the Crystallography Open Database"}, "notes_on_the_results": {"notes": ["Band gap by G₀W₀: 1.54 eV with VASP's runs in place of those of our DFT code, against 1.44 from our DFT code alone.", "G₀W₀ was repeated only on a coarser k-mesh and with the smaller bases, with no estimate of the repeat's own error. The corrections for finer meshes and for the largest basis are our DFT code's in both results, and are unchecked."]}, "run_times": {"this_calculation": ["VASP, G₀W₀@r²SCAN quasiparticle energies with their ground state, 3 runs (16 atoms, 2 k-points): from 26 min (1,620 bands, 100 eV screening cutoff) to 62 min (3,360 bands, 165 eV screening cutoff) on 60 vCPUs (Intel Xeon), summing to 2.2 h."]}}